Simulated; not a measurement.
{"formula": "Mo", "space_group": "Im-3m", "property": "dilute substitutional solute", "of": {"solute": "Ru"}, "method": {"name": "r²SCAN supercell, relaxed in a fixed cell and corrected for its strain", "program": "dft", "known_error": "In pure non-magnetic metals, plain r²SCAN missed 22 measured heats of solution by 0.13 eV on average and up to 0.5, 32 changes of volume by 0.6 Å³ and up to 3.8, with transition metals' the worst, and 18 bindings with a vacancy by 0.07 eV and up to 0.2, and all three heats at saturation were 0.3 to 0.7 eV too high."}, "notes": ["One atom of Ru took the place of one of Mo in a supercell of 54 atoms that repeats every 9.5 Å, and the atoms were relaxed in the fixed cell.", "No site between the atoms was calculated. Each relaxation kept its starting symmetry, so a lower form with less would have been missed. Zero-point motion and the entropy of vibrations are left out."], "values": {"replaces": "Mo", "heat_of_solution_from_its_element_eV": 0.65, "heat_of_solution_at_saturation_eV": 0.72, "change_of_volume_Å3_per_solute_atom": -1.9, "strongest_binding_with_a_neighbouring_vacancy_eV": 0.42}, "structure": {"cell": {"a": 3.151}, "sites": [["Mo", "2a", 0, 0, 0]], "relaxed_in": "r²SCAN", "starting_structure": "a measured one from the Crystallography Open Database"}, "ground_state": {"method": "r²SCAN", "program": "dft", "energy_above_hull_meV_per_atom": 0, "magnetic_order": "none"}, "notes_on_the_results": {"notes": ["Its heat of solution is 0.65 eV, counted from hcp Ru (space group P6_3/mmc). At saturation the heat is 0.72 eV, with a chemical potential, counted from the element at 0 K, of −0.07 eV for Ru, in equilibrium with solid MoRu₃ from the Materials Project. The higher that is, the less dissolves.", "Relaxing moves the nearest atoms: 14 Mo by under 0.01 Å on average. By the cell's stress and the host's bulk modulus, each atom of Ru would shrink the crystal by 1.9 Å³, or 12% of a mean atom's volume. The Ru has next to no moment.", "Its binding energy with a vacancy of Mo at 2.73 Å is 0.42 eV, so they attract. There the Ru moves 0.02 Å away from the empty site. With other neighbours it is 0.20 eV for Mo at 3.15 Å. Each is counted from the solute and the vacancy in cells of their own, with every cell corrected for its strain."]}, "run_times": {"this_property": ["Choice of a supercell: 3 s on 16 vCPUs (Intel Xeon).", "r²SCAN single point, 3 runs (1 atom, 24×24×24 k-mesh): 4 to 5 s each on 4 vCPUs (AMD EPYC), summing to 14 s.", "r²SCAN single point, 10 runs: from 22 s (53 atoms, 3×3×3 k-mesh, spin-polarised) to 2.4 min (53 atoms, 256 k-points) on 16 vCPUs (AMD EPYC), summing to 12 min.", "r²SCAN relaxation in a fixed cell, 8 runs (3×3×3 k-mesh): from 12 s (54 atoms, 4 steps) to 56 s (53 atoms, 6 steps) on 16 vCPUs (AMD EPYC), summing to 3.8 min.", "Together these used 4.2 vCPU-hours.", "Its runs, timed or not, include those on the perfect crystal, but not any shared ones behind its elements' energies and its competing phases."]}}